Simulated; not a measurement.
{"formula": "Ba2Lu2O5", "space_group": "Ima2", "property": "effective masses", "method": {"name": "r²SCAN without spin–orbit coupling or phonons, as the bare bands' conductivity masses, averaged over each edge's carriers at 300 K", "program": "The DFT code and BoltzTraP2 26.3.1", "known_error": "In our tests against HSE06 with spin–orbit coupling, r²SCAN's mean masses were 8% off for the electrons of 12 semiconductors and 13% off for the holes of nine, which were mostly too light."}, "notes": ["A carrier's mass is the harmonic mean over directions.", "The distance to the next band is the least at one k-point, among the states within 0.1 eV of the edge.", "r²SCAN puts lutetium's filled 4f level too high, so it may form the valence top here or mix into it, where a real crystal's doesn't.", "Values are capped at 50 mₑ. A heavier mass is only rough, and the interpolation's noise can make it far too light.", "Coordinates of k are in the reciprocal axes of the conventional cell.", "The remaining notes are on the crystal's structure and ground state.", "The gap in r²SCAN is typically 20 to 30% too narrow, by our tests."], "caution": "Some of these results are doubtful; see the notes after them.", "values": {"electron_mass_mₑ": 0.56, "electron_masses_by_direction_mₑ": {"along c": 0.51, "along a": 0.58, "along b": 0.59}, "electron_density_of_states_mass_mₑ": 0.54, "effective_density_of_conduction_states_at_300_K_per_cm3": 1e+19, "conduction_bottom_at": "Γ", "distance_to_the_next_conduction_band_eV": 1.38, "hole_mass_mₑ": 1.1, "hole_masses_by_direction_mₑ": {"along c": 0.6, "along b": 1.0, "along a": "over 50"}, "hole_density_of_states_mass_mₑ": 2.4, "effective_density_of_valence_states_at_300_K_per_cm3": 9.2e+19, "valence_top_at": "Γ", "distance_to_the_next_valence_band_eV": 0.08}, "structure": {"cell": {"a": 16.551, "b": 6.312, "c": 6.132}, "sites": [["Ba", "8c", 0.1071, 0.0222, 0], ["Lu", "4a", 0, 0, 0.4933], ["Lu", "4b", 0.25, 0.5691, 0.0316], ["O", "4b", 0.25, 0.6412, 0.3652], ["O", "8c", 0.0113, 0.7456, 0.2461], ["O", "8c", 0.1373, 0.0642, 0.4721]], "relaxed_in": "r²SCAN", "starting_structure": "a calculated one from the Open Quantum Materials Database"}, "ground_state": {"method": "r²SCAN", "program": "dft", "energy_above_hull_meV_per_atom": 36, "magnetic_order": "none"}, "notes_on_the_results": {"notes": ["Holes, whose edge lies at Γ: 0.60 mₑ along c, 1.00 along b and over 1500 along a, with a harmonic mean of 1.13. Their density-of-states mass, with all bands and valleys, is 2.37 mₑ. At the edge's own wavevector, the next band lies 0.16 eV lower. Among the states within 0.1 eV of the edge, that vertical distance falls to about 0.08 eV.", "With spin–orbit coupling the valence top is at a point near k = (0.42, 0, 0), so the holes' masses may differ from these.", "The remaining notes are on the crystal's structure and ground state.", "Another structure of this formula, one built by analogy in space group Pbam, lies 6 meV per atom below the crystal."]}, "run_times": {"this_property": ["r²SCAN single point with band energies, 5 runs (18 atoms, 32 k-points): from 17 s (bands at 40 k-points) to 1.8 min (bands at 253 k-points) on 16 vCPUs, summing to 5.4 min.", "BoltzTraP2, band interpolation and Boltzmann transport (18 atoms, 3 bands, 450 irreducible k-points): 7 s on 4 vCPUs (AMD EPYC).", "Together these used 87 vCPU-minutes."]}}